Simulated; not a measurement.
{"formula": "Ga2CrTe4", "space_group": "P-3m1", "property": "electric field gradients and quadrupole couplings", "method": {"name": "r²SCAN+rVV10", "program": "dft", "known_error": "In our tests on 74 crystals, none a known magnet or with a U, 83 quadrupole couplings lay typically 10% from the measured ones, but small ones can be far off, and in four salts with nearly degenerate d orbitals Fe's Mössbauer splittings were mostly 1.6 to 3 times too large."}, "notes": ["The gradients are for atoms at rest. Vzz is the tensor's principal value of largest size. A coupling is the size of eQVzz/h, for the isotope's tabulated quadrupole moment Q (Stone, IAEA, INDC(NDS)-0833, 2021). A site's number counts its element's sites in the structure's order.", "Spin–orbit coupling is left out, which can move the gradients at and beside Te. In our tests it moved some heavy elements' by next to nothing, and Bi's in Bi₂Se₃ by over half.", "The gradients are those of the magnetic state, whose order, uneven filling of the orbitals or slight distortion can give a site a gradient or an asymmetry that the structure's symmetry forbids. Where it makes a site's atoms differ, the largest is given. An NQR line leaves out the hyperfine field of that order, which would split it.", "The remaining notes are on the crystal's structure and ground state.", "r²SCAN+rVV10 can give a metal moments that are too large, or that the real one lacks, and can choose the wrong order."], "caution": "Some of these results are doubtful; see the notes after them.", "values": {"sites": {"Ga": {"Vzz_1e21_V_per_m2": -2.99, "asymmetry": 0.0, "Vzz_axis": "along c (towards a neighbouring Te)", "isotope": "69Ga", "quadrupole_coupling_size_MHz": 12.4, "highest_NQR_line_MHz": 6.19}, "Cr": {"Vzz_1e21_V_per_m2": 0.34, "asymmetry": 0.0, "isotope": "53Cr", "quadrupole_coupling_size_MHz": 1.23, "highest_NQR_line_MHz": 0.617}, "Te1": {"Vzz_1e21_V_per_m2": 32.8, "asymmetry": 0.0}, "Te2": {"Vzz_1e21_V_per_m2": -17.9, "asymmetry": 0.0}}}, "structure": {"cell": {"a": 4.144, "c": 13.867}, "sites": [["Ga", "2d", "1/3", "2/3", 0.2912], ["Cr", "1a", 0, 0, 0], ["Te", "2d", "1/3", "2/3", 0.1031], ["Te", "2d", "1/3", "2/3", 0.6215]], "relaxed_in": "r²SCAN+rVV10", "starting_structure": "a calculated one, made by putting other elements into a structure from the Materials Project or the Crystallography Open Database and relaxing it with the learned potential PET-OMat"}, "ground_state": {"method": "r²SCAN+rVV10", "program": "dft", "energy_above_hull_meV_per_atom": 43, "magnetic_order": "ferromagnetic", "kind_of_order_is_decided_in_this_method": false}, "notes_on_the_results": {"notes": ["By Löwdin's projections, Ga's p orbital along the axis of Vzz holds 0.65 electrons, and the two across it 0.60 each on average. These counts move charge from anions to cations, so they compare only between sites with like neighbours, and to about 0.03 electron. In our tests an imbalance of under 0.2 electron followed the gradient poorly.", "At Cr, Te1 and Te2, a coarser mesh of k-points may change the gradient by up to a quarter, or by 0.04 × 10²¹ V/m² where it is small.", "The remaining notes are on the crystal's structure and ground state.", "The magnetic order is undecided, since the lowest states are too close to rank with confidence."]}, "run_times": {"this_property": ["r²SCAN+rVV10 single point with electric field gradients, 2 runs (7 atoms, spin-polarised): 30 s (900 k-points) and 70 s (2,178 k-points) on 16 vCPUs (AMD EPYC).", "r²SCAN+rVV10 single point (7 atoms, 576 k-points, spin-polarised): 27 s on 16 vCPUs (AMD EPYC).", "Together these used 34 vCPU-minutes."]}}